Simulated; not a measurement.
{"formula": "BaPtSi", "space_group": "P2_13", "property": "Seebeck coefficient against doping and temperature", "of": {"carriers": "holes"}, "method": {"name": "Boltzmann equation at a constant relaxation time, on r²SCAN's bands with spin–orbit coupling", "program": "The DFT code and BoltzTraP2 26.3.1", "known_error": "In our tests on six undoped semimetals at 300 K, it had the wrong sign in four, and missed the measured coefficients by 9 to 177 μV/K. In later tests with the DFT code on ScAs and WSi₂, whose bands overlap by over 1 eV, it had the right signs, and missed their small coefficients by up to 7 μV/K. Our only test on a doped crystal whose bands overlap by over 0.1 eV in r²SCAN was Cu₃SbSe₄, which is really a semiconductor, and there it missed measured coefficients by up to 340 μV/K."}, "notes": ["Each mass is that of one parabolic band with as many holes and the same conductivity or Seebeck coefficient. Those are of the holes alone, and count the undoped crystal's own among them.", "While one sign of carrier conducts, the coefficient depends on how the relaxation time changes with energy, and not on its length. The second set of values has scattering in proportion to the density of states, which in doped crystals missed measurements by more, nearly always falling short, and sometimes had the wrong sign. Among undoped semimetals it had the measured sign in CoSi, NbP, NbAs, TaAs and ScAs, but on r²SCAN's bands not in Fe₂VAl.", "Doping only moves the Fermi level in the static crystal's bands, which is crude at 10²¹ per cm³. Phonon drag and polarons are left out, and whether the crystal can be so doped or so heated isn't calculated."], "caution": "Some of these results are doubtful; see the notes after them.", "values": {"net_doping_per_cm3": [1e+18, 1e+19, 1e+20, 1e+21], "seebeck_coefficient_microvolt_per_K": {"300 K": [5, 5, 5, 5], "600 K": [10, 10, 10, 12], "900 K": [14, 14, 15, 18]}, "seebeck_coefficient_with_scattering_by_density_of_states_microvolt_per_K": {"300 K": [-10, -10, -11, -16], "600 K": [-19, -19, -20, -25], "900 K": [-27, -27, -27, -31]}, "conductivity_over_relaxation_time_1e18_per_ohm_m_s": {"300 K": [110, 110, 110, 110], "600 K": [110, 110, 110, 110], "900 K": [110, 110, 110, 110]}, "undoped_seebeck_coefficient_microvolt_per_K": {"300 K": 5, "600 K": 10, "900 K": 14}, "undoped_seebeck_coefficient_with_scattering_by_density_of_states_microvolt_per_K": {"300 K": -10, "600 K": -19, "900 K": -27}, "undoped_conductivity_over_relaxation_time_1e18_per_ohm_m_s": {"300 K": 110, "600 K": 110, "900 K": 110}, "undoped_carriers_of_each_sign_per_cm3": {"300 K": 1e+21, "600 K": 1.1e+21, "900 K": 1.1e+21}, "fermi_level_below_the_valence_band_top_eV": {"300 K": [0.56, 0.56, 0.58, 0.67], "600 K": [0.56, 0.56, 0.57, 0.66], "900 K": [0.54, 0.55, 0.56, 0.65]}, "conductivity_mass_in_electron_masses": {"300 K": [0.45, 0.45, 0.46, 0.53], "600 K": [0.47, 0.47, 0.48, 0.54], "900 K": [0.5, 0.5, 0.51, 0.58]}, "seebeck_mass_in_electron_masses": {"300 K": [0.88, 0.88, 0.88, 0.95], "600 K": [0.91, 0.91, 0.92, 0.97], "900 K": [0.93, 0.93, 0.94, 0.99]}, "highest_power_factor_over_relaxation_time_1e10_W_per_m_K2_s": {"300 K": 0.23, "600 K": 1.5, "900 K": 3.8}, "doping_at_that_power_factor_per_cm3": {"300 K": 1e+21, "600 K": 1e+21, "900 K": 1e+21}, "seebeck_coefficient_at_that_power_factor_microvolt_per_K": {"300 K": 5, "600 K": 12, "900 K": 18}, "overlap_of_these_bands_eV": 0.82}, "structure": {"cell": {"a": 6.677}, "sites": [["Ba", "4a", 0.3634, 0.3634, 0.3634], ["Pt", "4a", 0.0944, 0.0944, 0.0944], ["Si", "4a", 0.6528, 0.6528, 0.6528]], "relaxed_in": "r²SCAN", "starting_structure": "a calculated one from the Materials Project"}, "ground_state": {"method": "r²SCAN", "program": "dft", "energy_above_hull_meV_per_atom": 0, "magnetic_order": "none"}, "notes_on_the_results": {"notes": ["The undoped crystal's own electrons and holes change the coefficient by 10 μV/K or more up to 10²¹ per cm³ at 300 K, up to 10²¹ at 600 K and up to 10²¹ at 900 K, and the second set's often at heavier doping and lower temperature too. Those values hang on the overlap, and on giving electrons and holes the same relaxation time. HSE06 gives these bands no gap.", "The bands have an overlap of 0.82 eV, against an overlap of 0.72 eV without spin–orbit coupling. A narrow gap or an overlap can change much with the method, and these results with it.", "Within 0.3 eV of their top, the valence bands have maxima at R (one valley) and at a point near k = (0.47, 0.47, 0.45) (one valley, with one spin, 0.29 eV lower). Here k is in the reciprocal axes of the conventional cell. Valleys with a barrier of under 15 meV between them count as one. Where the coupling parts the spins, a valley that is named for a point may lie beside it.", "BoltzTraP2 interpolated the bands from 570 k-points that symmetry leaves distinct, and misses further points in and around the overlap by about 3 meV.", "If the real crystal has a gap, even HSE06 may leave it too narrow or closed, since the structure was relaxed without one, which can move the bonds that set it.", "The undoped values hang on the overlap, and the coefficient above all on the assumption that electrons and holes have the same relaxation time. At 300, 600 and 900 K the two sets disagree even in its sign, so the bands alone don't settle it.", "The highest power factor is sought among the dopings of 10¹⁷ to 10²¹ per cm³ that give the coefficient the carriers' own sign, and leave the Fermi level within 0.5 eV of the overlap. At 300, 600 and 900 K it is still rising at one of those limits. At 300, 600 and 900 K its coefficient is under 100 μV/K in size, so the carriers' own conduction of heat would leave a poor thermoelectric."]}, "run_times": {"this_property": ["r²SCAN+SOC single point with band energies, 4 runs (12 atoms, 250 k-points): from 31 s (bands at 15 k-points) to 3.0 min (bands at 253 k-points) on 16 vCPUs, summing to 8.3 min.", "BoltzTraP2, band interpolation and Boltzmann transport (12 atoms, 24 bands, 570 irreducible k-points): 13 s on 4 vCPUs (AMD EPYC).", "BoltzTraP2, band interpolation and search for valleys (12 atoms, 24 bands, 570 irreducible k-points): 10 s on 4 vCPUs (AMD EPYC).", "Together these used 2.3 vCPU-hours."]}}